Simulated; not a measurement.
{"formula": "Na3MnCl6", "space_group": "P2_1/c", "property": "effective masses", "method": {"name": "r²SCAN+U without spin–orbit coupling or phonons, as the bare bands' conductivity masses, averaged over each edge's carriers at 300 K", "program": "The DFT code and BoltzTraP2 26.3.1"}, "notes": ["A carrier's mass is the harmonic mean over directions.", "The distance to the next band is the least at one k-point, among the states within 0.1 eV of the edge.", "A density-of-states mass is that of one band with both spins which would hold as many carriers.", "The moments are held in their order, which a real crystal may have lost at 300 K. Another order, even of nearly the same energy, can halve or double a heavy mass.", "Values are capped at 50 mₑ. A heavier mass is only rough, and the interpolation's noise can make it far too light.", "These masses can depend strongly on the U, and with the same U two codes differed by a quarter in one of our tests. Real carriers in such a crystal may hop as small polarons, which are left out.", "Coordinates of k are in the reciprocal axes of the conventional cell.", "The remaining notes are on the crystal's structure and ground state.", "In our tests on five chlorides and bromides, the gap in r²SCAN with a U was up to 1.5 eV too narrow.", "r²SCAN+U can choose the wrong magnetic order, or give one to a crystal that really has none."], "caution": "Some of these results are doubtful; see the notes after them.", "values": {"electron_mass_mₑ": 20, "electron_masses_by_direction_mₑ": {"at 14° from c": 10, "at 14° from the normal to the bc plane": 38, "along b": 39}, "electron_density_of_states_mass_mₑ": 9.4, "effective_density_of_conduction_states_at_300_K_per_cm3": 7.2e+20, "conduction_bottom_at": "near k = (0.15, 0, 0.2)", "distance_to_the_next_conduction_band_of_its_spin_eV": 0.0, "distance_to_the_conduction_bottom_of_the_other_spin_eV": 2.61, "hole_mass_mₑ": 9.6, "hole_masses_by_direction_mₑ": {"along b": 4.8, "at 20° from [101]": 12, "at 14° from [10−1]": "over 50"}, "hole_density_of_states_mass_mₑ": 7.7, "effective_density_of_valence_states_at_300_K_per_cm3": 5.3e+20, "valence_top_at": "Γ", "distance_to_the_next_valence_band_of_its_spin_eV": 0.0, "distance_to_the_valence_top_of_the_other_spin_eV": 0.51}, "structure": {"cell": {"a": 6.559, "b": 7.207, "c": 11.36, "beta": 121.95}, "sites": [["Na", "2a", 0, 0, 0], ["Na", "4e", 0.1956, 0.0878, 0.7382], ["Mn", "2d", 0.5, 0, 0.5], ["Cl", "4e", 0.1625, 0.1679, 0.4529], ["Cl", "4e", 0.2406, 0.7002, 0.4144], ["Cl", "4e", 0.4147, 0.0587, 0.2765]], "relaxed_in": "r²SCAN+U (U = 1.7 eV on Mn)", "starting_structure": "a calculated one from the Alexandria database"}, "ground_state": {"method": "r²SCAN+U", "program": "dft", "energy_above_hull_meV_per_atom": 18, "magnetic_order": "ferromagnetic", "kind_of_order_is_decided_in_this_method": false}, "notes_on_the_results": {"notes": ["Holes, whose edge lies at Γ: 4.79 mₑ along b, 11.7 at 20° from [101] and 52 at 14° from [10−1], with a harmonic mean of 9.57. Their density-of-states mass, that of one band with both spins which would hold as many carriers as all their valleys do, is 7.66 mₑ. At the edge's own wavevector, the next band of its spin lies 0.04 eV lower. Among the states within 0.1 eV of the edge, that vertical distance falls to zero. The other spin's edge lies about 0.51 eV lower.", "HSE06 puts the conduction bottom at Γ, so the electrons' masses may differ from these.", "The gap of these bands, 0.78 eV, is well under HSE06's, 1.88, but HSE06 can overstate the gaps of such compounds, so either may be the nearer.", "The remaining notes are on the crystal's structure and ground state.", "Another structure of this formula, one built by analogy in space group C2/c, lies 6 meV per atom below the crystal.", "The magnetic order is undecided, since the lowest states are too close to rank with confidence."], "on_the_method": {"known_error": "We have no test on magnets or on bands as narrow as its electrons' and holes', whose masses depend strongly on the functional and the U, and whose real carriers often hop as small polarons."}}, "run_times": {"this_property": ["r²SCAN+U single point with band energies, 6 runs (20 atoms, 96 k-points, spin-polarised): from 10 s (bands at 2 k-points) to 4.0 min (bands at 320 k-points) on 16 vCPUs, summing to 6.8 min.", "BoltzTraP2, band interpolation and Boltzmann transport (20 atoms, 4 bands, 294 irreducible k-points): 5 s on 4 vCPUs (AMD EPYC).", "Together these used 1.8 vCPU-hours."]}}